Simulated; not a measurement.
{"property": "XPS core-level shifts at a defect", "host": "4H-SiC", "formula": "SiC", "space_group": "P6_3mc", "defect": "F on a site of C next to P on a site of Si", "symbol": "F_C–P_Si(+2)", "charge": 2, "series": ["Core-level shifts of F in 4H-SiC", "Core-level shifts of P in 4H-SiC", "Core-level shifts of the host's atoms around a guest on a site of C next to P on a site of Si in 4H-SiC"], "method": "Every value is calculated by DFT, and not measured, in the plane-wave PAW program VASP 6.6.1. The cell has 160 sites, on a lattice from r²SCAN in our DFT code, with one mean-value k-point, a cutoff of 410 eV and the PAW files C, F, P_GW and Si_GW. The start is the lowest state of this charge in an earlier search of many sites, shapes and spins, in r²SCAN and HSE06. Its relaxation is in the meta-GGA r²SCAN, as a closed shell. That state's bonds, charges and core levels are used to choose at most three atoms, within 5.5 Å of the defect. On that structure, r²SCAN, the screened hybrid HSE06 and the GGA PBEsol give each one's binding energy as the difference of two total energies (ΔSCF), without and with a whole core hole. Its electron leaves the cell, the valence electrons relax, and the atoms and the other core electrons are held. The hole has no spin, and there is no spin–orbit coupling. Such an energy holds a constant of the PAW file, so only its shift is given, from a reference in the same supercell. Our own code aligns each cell with the perfect one by its far atoms' core levels, and takes out the potential of a charged defect's images, as Kumagai and Oba's point charges (Phys. Rev. B 89, 195205) in the crystal's calculated static permittivity. Bader charges are from critic2, with the smooth valence density summed in the whole density's basins, so they can differ from all-electron ones. The warm-ups start from neutral atoms' density, which in a charged cell draws a harmless warning from VASP's mixer (BRMIX).", "definitions": "A positive shift is to a higher binding energy. It's that between two peaks of one sample, with one Fermi level, in the limit of few defects. A defect that moves the Fermi level also moves all the peaks together, which isn't counted. A charged defect's own potential is counted, with no screening by free carriers or by a nearby defect of the other sign. The initial-state part is from the Kohn–Sham core level in the ground state, and the screening part is the rest, which is negative where the electrons screen the hole better than at the reference. The final state is the one that an SCF with a closed shell reached, and there are no satellites, widths or intensities. Few atoms lie beside a dilute defect, so a shift doesn't show that its peak could be seen. A small v is a vacancy.", "lab_check": "This method missed its lab check, whose mark was a mean miss of 25%. On 36 shifts of a host's atom with one or two known bonds changed, r²SCAN's mean miss was 0.63 eV, or 56% of the measured shifts' mean size (59% in HSE06 and 52% in PBEsol). Of the 34 that were measured at 0.3 eV or more, it gave 33 the right sign and 1 almost no shift, but it gave the smaller shift of Si–H in silicon the wrong sign. All are lines of O, C, Si, Ge or As, so no metal's line was checked, and none was measured at a lone defect in a bulk crystal. They are of the same bond at a surface, at an interface or in a film, where its strain, screening and charge differ. Our shift was too large in 13 of the 14 where our defect was charged (mostly O–H), and too small in 15 of the 22 where it was neutral. On 6 shifts between two forms of a guest, mostly in heavily doped or implanted samples, r²SCAN's mean miss was 2.55 eV (89%), with every sign right. Most of that miss is from two shifts in SiO₂ between forms of opposite charge, which it made about 2.5 times too large.", "known_error": "In our tests in r²SCAN, a cell about twice as large moved 35 shifts at 16 charged defects by a mean 0.02 eV (1.5% of their mean size) and at most 0.08, and 12 shifts at 6 neutral ones by a mean 0.04 eV (6%) and at most 0.15, at a deep defect in silicon. A cutoff of 600 eV with harder PAW files for the light elements moved 20 shifts by a mean 0.01 eV (0.7%). Like atoms' core levels in the perfect cells differ by up to 0.04 eV, and mostly by under 0.01, so a shift of under 0.1 eV means little. Searching 61 defects again, with three times the random moves, found a lower state at 7 of their 183 stable charges (4%).", "notes": ["In our tests on a few gas molecules, the frozen core of this PAW file for P made P 2p shifts about 8% larger than all-electron ΔSCF's in PySCF."], "lines": [{"line": "F 1s", "atom": "F1", "which": "the defect's own F", "neighbours_in_r²SCAN": "2 Si at 1.83 to 1.84 Å", "Bader_charge_in_r²SCAN_e": -0.98, "against": "the line of F_C(+1) in the same crystal", "shift_eV": {"r²SCAN": 0.34, "HSE06": 0.37, "PBEsol": 0.32}, "agreement_between_methods": "The three methods agree on the sign. They span 0.05 eV, or 15% of their mean size.", "parts_in_r²SCAN_eV": {"initial_state": 0.47, "screening": -0.13}, "alignment_and_images_included_in_r²SCAN_eV": 0.32, "reference_sites_in_r²SCAN": [{"neighbours": "2 Si at 1.79 to 1.80 Å", "Bader_charge_e": -0.99}]}, {"line": "P 2p", "atom": "P2", "which": "the defect's own P", "neighbours_in_r²SCAN": "3 C at 1.83 to 1.87 Å", "Bader_charge_in_r²SCAN_e": 1.37, "against": "the line of P_Si(+1) in the same crystal", "shift_eV": {"r²SCAN": -1.55, "HSE06": -1.6, "PBEsol": -1.33}, "agreement_between_methods": "The three methods agree on the sign. They span 0.27 eV, or 18% of their mean size.", "parts_in_r²SCAN_eV": {"initial_state": -1.21, "screening": -0.34}, "alignment_and_images_included_in_r²SCAN_eV": 0.32, "reference_sites_in_r²SCAN": [{"neighbours": "4 C at 1.82 Å", "Bader_charge_e": 2.33}]}, {"line": "C 1s", "atom": "C7", "which": "the C whose bonds the defect changes most, or one of several such, which is on or near a site of its own, 1.9 Å from the nearest part of the defect", "neighbours_in_r²SCAN": "1 P at 1.87 Å and 3 Si at 1.90 to 1.91 Å", "Bader_charge_in_r²SCAN_e": -2.42, "against": "the line of C on the same kind of site in the perfect crystal", "shift_eV": {"r²SCAN": 1.26, "HSE06": 1.26, "PBEsol": 1.25}, "shift_from_the_mean_line_of_all_its_sites_eV": {"r²SCAN": 1.29, "HSE06": 1.28, "PBEsol": 1.28}, "agreement_between_methods": "The three methods agree on the sign. They span 0.01 eV, or 1% of their mean size.", "parts_in_r²SCAN_eV": {"initial_state": 1.43, "screening": -0.17}, "alignment_and_images_included_in_r²SCAN_eV": 0.64, "reference_sites_in_r²SCAN": [{"share": 0.5, "neighbours": "4 Si at 1.88 to 1.90 Å", "Bader_charge_e": -2.73, "shift_from_the_mean_eV": -0.03}, {"is_this_atom's": true, "share": 0.5, "neighbours": "4 Si at 1.89 Å", "Bader_charge_e": -2.73, "shift_from_the_mean_eV": 0.03}]}], "structure_in_r²SCAN": {"shape": "One F lies 0.71 Å from a 4-fold site of C, with 2 Si at 1.83 to 1.84 Å. One P lies on a 4-fold site of Si, with 3 C at 1.83 to 1.87 Å. Those two atoms are 2.62 Å apart. The site of C that holds F is of kind 2 of 2, which has 4 Si at 1.89 Å in the perfect crystal. The site of Si that holds P is of kind 2 of 2, which has 4 C at 1.89 to 1.90 Å in the perfect crystal.", "largest_force_eV_per_Å": 0.03, "triplet_above_the_closed_shell_at_this_structure_and_k_point_eV": 1.87, "nearest_and_most_shifted_atoms": {"columns": "atom, x, y and z (Å from the defect's middle), Bader charge (e), and initial-state shift (eV; C 1s, F 1s, P 2p and Si 2p) from its own site in the perfect crystal, or for one of the defect's own atoms from its reference", "rows": ["F1 -0.180 -1.178 -0.543 -0.98 +0.47", "P2 0.181 1.178 0.543 +1.37 -1.21", "Si3 -1.596 -1.699 0.489 +2.78 +1.77", "C4 1.657 2.037 -0.120 -2.47 +1.27", "C5 0.138 1.164 2.380 -2.47 +1.27", "Si6 0.091 -0.732 -2.312 +2.79 +1.78", "C7 -1.358 1.994 -0.124 -2.42 +1.43", "Si8 1.901 -1.669 0.579 +2.55 +1.58", "C9 0.123 -2.508 -2.728 -2.73 +0.72", "C10 -1.442 -3.399 -0.166 -2.73 +0.75", "C11 -1.425 0.209 -2.677 -2.74 +0.90", "C12 -2.953 -0.676 -0.170 -2.73 +0.92", "C13 1.653 -3.330 -0.164 -2.70 +1.12", "Si14 -1.431 -3.376 -2.069 +2.74 +0.69", "Si15 1.686 2.029 3.015 +2.75 +0.59", "Si16 3.208 1.126 0.496 +2.73 +0.78", "C17 -1.392 -1.557 2.323 -2.71 +1.12", "C18 1.677 -1.556 2.382 -2.72 +1.13"]}, "references": {"F_C(+1)": "One F lies 0.86 Å from a 4-fold site of C, with 2 Si at 1.79 to 1.80 Å. The site of C that holds F is of kind 2 of 2, which has 4 Si at 1.89 Å in the perfect crystal.", "P_Si(+1)": "One P lies on a 4-fold site of Si, with 4 C at 1.82 Å. The site of Si that holds P is of kind 1 of 2, which has 4 C at 1.88 to 1.89 Å in the perfect crystal."}, "primitive_cell_Å": ["3.0779 0.0000 0.0000", "-1.5390 2.6655 0.0000", "0.0000 0.0000 10.0772"], "supercell_matrix": [[0, 4, 0], [2, -1, -1], [-5, -2, 0]], "nearest_image_Å": 12.3}, "run_times": ["r²SCAN relaxation in VASP, with core levels and a triplet's single point, 3 runs (160 atoms): 224 to 634 s each on 16 vCPUs (AMD EPYC, Intel Xeon).", "r²SCAN relaxation of the perfect cell in VASP, with core levels and Bader charges (160 atoms): 369 s on 16 vCPUs (AMD EPYC).", "r²SCAN single point in VASP, and its Bader charges in critic2, 4 runs (160 atoms): 179 to 301 s each on 16 vCPUs (AMD EPYC).", "r²SCAN single points without a core hole and with each, in VASP, from a semilocal warm-up, 4 runs (160 atoms): 296 to 752 s each on 16 vCPUs (AMD EPYC).", "HSE06 single point without a core hole, in VASP, from a semilocal warm-up, 4 runs (160 atoms): 336 to 825 s each on 16 vCPUs (AMD EPYC, Intel Xeon).", "HSE06 single point with a core hole, in VASP, from a semilocal warm-up, 7 runs (160 atoms): 409 to 755 s each on 16 vCPUs (AMD EPYC).", "PBEsol single points without a core hole and with each, in VASP, from a semilocal warm-up, 4 runs (160 atoms): 174 to 338 s each on 16 vCPUs (AMD EPYC).", "PBEsol single point without a core hole, in VASP, from a semilocal warm-up (160 atoms): 72 s on 16 vCPUs (AMD EPYC)."]}